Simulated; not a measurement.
{"formula": "MnSn2SbS5", "space_group": "Cmc2_1", "property": "band gap", "method": {"name": "HSE06, without phonons or spin–orbit coupling", "program": "dft", "known_error": "In our tests HSE06 left no gap in two magnets that are measured to have one of about 1 eV or more."}, "notes": ["The calculation keeps the crystal's symmetry, so it could miss a gap that needs orbitals or charges to order, or atoms to pair.", "The remaining notes are on the crystal's structure and ground state.", "A non-collinear magnetic order, of which none was calculated, may be lower.", "r²SCAN+rVV10 can give a metal moments that are too large, or that the real one lacks, and can choose the wrong order."], "caution": "The crystal's structure or ground state is in some doubt; see the notes after the results.", "values": {"band_gap_eV": 0.0}, "structure": {"cell": {"a": 3.874, "b": 17.596, "c": 12.485}, "sites": [["Mn", "4a", 0, 0.0628, 0], ["Sn", "4a", 0, 0.3592, 0.3138], ["Sn", "4a", 0, 0.3979, 0.9707], ["Sb", "4a", 0, 0.3045, 0.6802], ["S", "4a", 0, 0.0284, 0.3694], ["S", "4a", 0, 0.1598, 0.6686], ["S", "4a", 0, 0.192, 0.0289], ["S", "4a", 0, 0.2167, 0.3307], ["S", "4a", 0, 0.4761, 0.5902]], "relaxed_in": "r²SCAN+rVV10", "starting_structure": "a calculated one from the Alexandria database"}, "ground_state": {"method": "r²SCAN+rVV10", "program": "dft", "energy_above_hull_meV_per_atom": 118, "band_gap_eV": 0.0, "band_gap_with_spin_orbit_eV": 0.0, "magnetic_order": "antiferromagnetic"}, "notes_on_the_results": {"notes": ["The bands touch, cross or nearly do, so any gap is under 0.05 eV.", "The band edges aren't followed once the gap has closed, so how far the bands overlap or have crossed is unknown.", "The remaining notes are on the crystal's structure and ground state.", "Against the structure on which the magnetic orders were first compared, the lowest one's relaxation strains the crystal by up to 1.2% and shifts atoms by up to 0.09 Å.", "The ground state's bands, in r²SCAN+rVV10, touch or overlap only slightly, and that functional can close a real gap."]}, "run_times": {"this_property": ["HSE06 single point with band energies, 2 runs (36 atoms, 12 k-points, bands at 11 k-points, spin-polarised): 2.5 to 3.6 min each on 32 vCPUs (AMD EPYC).", "PBEsol+U single point, 2 runs (36 atoms, 4 k-points, spin-polarised): 15 to 18 s each on 4 vCPUs (AMD EPYC).", "PBEsol+U search for the lowest filling of the orbitals (36 atoms, 4 k-points, spin-polarised, light settings): 76 s on 4 vCPUs (AMD EPYC).", "Together these used 3.4 vCPU-hours."]}}